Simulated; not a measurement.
{"formula": "Mg6CoMnO8", "space_group": "P4/mmm", "property": "band gap and magnetic moments under pressure", "method": {"name": "r²SCAN+U (U = 2.3 eV on Co and 1.7 eV on Mn), from cells of slightly less and more volume with the shape and atoms relaxed, at 0 K", "program": "dft", "known_error": "In our tests of r²SCAN on nine mostly stiff crystals without moments, the gap's dE/d ln V was on average 1.0 eV from the measured one and its dE/dP 7 meV per GPa, though a soft crystal's error per GPa can be many times that, and those tests say nothing of a magnet's slopes."}, "notes": ["The remaining notes are on the crystal's structure and ground state.", "In our tests on oxides, the gap in r²SCAN with a U missed measured ones by 0.5 eV on average, and was about as often too wide as too narrow.", "r²SCAN+U can choose the wrong magnetic order, or give one to a crystal that really has none."], "caution": "The crystal's structure or ground state is in some doubt; see the notes after the results.", "structure": {"cell": {"a": 4.25, "c": 8.493}, "sites": [["Mg", "1a", 0, 0, 0], ["Mg", "1b", 0, 0, 0.5], ["Mg", "4i", 0, 0.5, 0.2472], ["Co", "1c", 0.5, 0.5, 0], ["Mn", "1d", 0.5, 0.5, 0.5], ["O", "2e", 0, 0.5, 0.5], ["O", "2f", 0, 0.5, 0], ["O", "2g", 0, 0, 0.2499], ["O", "2h", 0.5, 0.5, 0.2449]], "relaxed_in": "r²SCAN+U (U = 2.3 eV on Co and 1.7 eV on Mn)", "starting_structure": "a calculated one from the Materials Project"}, "values": {"gap_slope_with_pressure_meV_per_GPa": -20.1, "gap_slope_with_log_volume_eV": 3.4, "least_direct_gap_slope_with_log_volume_eV": null, "log_moment_slope_with_log_volume": 0.12, "hydrostatic_bulk_modulus_GPa": 169}, "ground_state": {"method": "r²SCAN+U", "program": "dft", "energy_above_hull_meV_per_atom": 16, "band_gap_eV": 2.37, "magnetic_order": "antiferromagnetic"}, "notes_on_the_results": {"notes": ["With 2% less and more volume (steps of 0.02 in ln V), and the shape and atoms relaxed, in the same magnetic order, the pressure changes by +3.51 and −3.23 GPa, which is a bulk modulus of 169 GPa. Each 1% of volume changes a by 0.33% and c by 0.33%.", "The r²SCAN+U gap changes by −69 meV when squeezed and by +66 meV when stretched, so dE/d ln V is 3.40 eV and dE/dP is −20.1 meV per GPa.", "The least direct gap is given no slope, since the cell folds the bands of a smaller one.", "The integral of the spin density's size, which is 0.47 μB per atom, changes by −0.24% when squeezed and by +0.23% when stretched, so d ln m/d ln V is 0.12.", "The remaining notes are on the crystal's structure and ground state.", "The lowest calculated mixture of competing phases rests on the fitted energy of Co, with which that metal's compounds are usually off by 0.1 eV for each of its atoms, and seldom by over 0.3. Alloys and other metal-rich compounds of Co are left out in r²SCAN+U, and one of them might lower the mixture."]}, "run_times": {"this_property": ["r²SCAN+U relaxation in a fixed cell, 7 runs (32 atoms, 108 k-points, spin-polarised): from 27 s (1 step) to 57 s (4 steps) on 16 vCPUs (AMD EPYC), summing to 4.2 min.", "r²SCAN+U single point with band energies, 3 runs (32 atoms, 108 k-points, spin-polarised): from 30 s (bands at 58 k-points) to 42 s (bands at 80 k-points) on 16 vCPUs (AMD EPYC), summing to 1.9 min.", "Together these used 98 vCPU-minutes."]}}